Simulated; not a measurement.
{"formula": "Cd3TeS2", "space_group": "Fdd2", "property": "electronic permittivity and Born charges", "method": {"name": "HSE06 perturbation theory, with the ions held, on the structure from r²SCAN+rVV10", "program": "dft", "known_error": "In our tests of HSE06 on 19 crystals without moments, the electronic permittivity was typically 2% from the measured one, and at worst 35% too low."}, "notes": ["The indices and the reflectance, at normal incidence, hold well below the gap and above the vibrations, and the polarisability is by Clausius and Mossotti's relation. A single permittivity is a mean over directions, and the single index and the reflectance follow from the mean electronic permittivity. The principal indices are listed lowest first, and the birefringence is their spread.", "Tensors have x along a and y in the plane of a and b, and a Born tensor is that of the atom at its site's listed position, with a row for each direction of the field. An element's sites are numbered in the structure's order.", "The structure's stability wasn't tested in HSE06.", "The values leave out spin–orbit coupling.", "The remaining notes are on the crystal's structure and ground state.", "Without spin–orbit coupling, a narrow gap in r²SCAN+rVV10 of a compound of Sb, Te, Hg or Tl can be too wide as well as too narrow."], "caution": "Some of these results are doubtful; see the notes after them.", "structure": {"cell": {"a": 8.579, "b": 25.74, "c": 12.114}, "sites": [["Cd", "16b", 0.0005, 0.2406, 0], ["Cd", "16b", 0.0184, 0.4186, 0.5164], ["Cd", "16b", 0.0182, 0.0783, 0.511], ["Te", "16b", 0.0017, 0.3295, 0.1331], ["S", "8a", 0, 0, 0.1355], ["S", "8a", 0, 0, 0.6361], ["S", "16b", 0.0006, 0.164, 0.1334]], "relaxed_in": "r²SCAN+rVV10", "starting_structure": "a calculated one from the Alexandria database"}, "values": {"electronic_permittivity": 5.9, "refractive_index": 2.43, "principal_refractive_indices": [2.424, 2.426, 2.435], "birefringence": 0.011, "reflectance_below_the_gap": 0.174, "electronic_polarisability_Å3_per_formula_unit": 24.7, "electronic_permittivity_tensor": [[5.87, 0, 0], [0, 5.89, 0], [0, 0, 5.93]], "born_charges_e": [{"site": "Cd1", "mean": 2.26, "tensor": [[2.27, -0.01, -0.01], [0, 2.28, 0.03], [0.01, 0.02, 2.23]]}, {"site": "Cd2", "mean": 2.24, "tensor": [[2.24, -0.04, 0.01], [0.03, 2.21, -0.02], [0.04, 0.01, 2.25]]}, {"site": "Cd3", "mean": 2.16, "tensor": [[2.15, 0.03, -0.01], [-0.04, 2.2, 0], [0.02, 0.05, 2.15]]}, {"site": "Te", "mean": -1.84, "tensor": [[-1.85, -0.01, 0.01], [0.05, -1.88, -0.03], [0.01, 0.01, -1.79]]}, {"site": "S1", "mean": -2.38, "tensor": [[-2.39, -0.22, 0], [0.1, -2.4, 0], [0, 0, -2.34]]}, {"site": "S2", "mean": -2.45, "tensor": [[-2.42, 0.21, 0], [-0.1, -2.51, 0], [0, 0, -2.44]]}, {"site": "S3", "mean": -2.41, "tensor": [[-2.41, 0.02, 0.04], [-0.08, -2.36, 0.07], [0.03, -0.1, -2.45]]}]}, "ground_state": {"method": "r²SCAN+rVV10", "program": "dft", "energy_above_hull_meV_per_atom": 23, "magnetic_order": "none"}, "notes_on_the_results": {"notes": ["Those differ slightly, which adds to the error of any difference between the runs, and can by itself fail a check.", "The field's k-mesh was a little too coarse. So HSE06's response is corrected by two thirds of the change that r²SCAN shows from that mesh to a converged one, since HSE06's electronic permittivity changed by about that share in our tests. Uncorrected, the mean electronic permittivity is 5.75.", "Where the gap without exact exchange is narrow or closed, as it is here, HSE06's electronic permittivity can be far off."]}, "run_times": {"this_property": ["HSE06 single point (24 atoms, 15 k-points): 54 s on 16 vCPUs (AMD EPYC).", "HSE06 DFPT permittivity and Born charges with their ground state (24 atoms, 15 k-points): 49 min on 32 vCPUs (Intel Xeon).", "r²SCAN DFPT permittivity and Born charges with their ground state (24 atoms, 15 k-points): 8.3 min on 16 vCPUs (Intel Xeon).", "r²SCAN DFPT permittivity and Born charges with their ground state (24 atoms, 48 k-points, further k-points of its own for the field's response): 3.5 min on 16 vCPUs (AMD EPYC).", "Together these used 30 vCPU-hours."]}}